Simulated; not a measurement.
{"formula": "Mn3WO6", "space_group": "R-3", "property": "lattice thermal conductivity", "of": {"temperature_K": 600}, "method": {"name": "the phonons' Boltzmann equation with three-phonon, four-phonon and isotope scattering but none by spins, and wave-like tunnelling between branches, on forces from r²SCAN+U", "program": "The DFT code, phono3py 4.13 and FourPhonon 1.3, with our own scripts for the force constants", "known_error": "In our tests near 300 K, some in PBEsol, crystals that were too anharmonic for this method or had imaginary modes came out at 0.3 to 4 times the measured value."}, "notes": ["An element's sites are numbered in the order in which the structure lists them.", "Wavevectors q are in the reciprocal axes of the conventional cell.", "The values leave out spin–orbit coupling.", "The remaining notes are on the crystal's structure and ground state.", "In our tests on oxides of divalent Mn or Ni, the gap in r²SCAN with a U was mostly too narrow, by up to 1.8 eV.", "r²SCAN+U can choose the wrong magnetic order, or give one to a crystal that really has none."], "caution": "Some of these results are doubtful; see the notes after them.", "values": {"conductivity_W_per_m_K": null}, "structure": {"cell": {"a": 8.89, "c": 10.475}, "sites": [["Mn", "18f", 0.039, 0.2684, 0.2103], ["W", "3a", 0, 0, 0], ["W", "3b", 0, 0, 0.5], ["O", "18f", 0.0194, 0.1817, 0.8893], ["O", "18f", 0.0257, 0.1929, 0.3996]], "relaxed_in": "r²SCAN+U (U = 1.7 eV on Mn and 3 eV on W)", "starting_structure": "a measured one from the Crystallography Open Database"}, "ground_state": {"method": "r²SCAN+U", "program": "dft", "energy_above_hull_meV_per_atom": 14, "magnetic_order": "ferrimagnetic", "kind_of_order_is_decided_in_this_method": false}, "notes_on_the_results": {"notes": ["The conductivity isn't settled, since at 600 K the calculated widths of its phonons are on average 13.5% of their frequencies, and we trust this perturbation theory only up to 8%. The fitted force constants give no imaginary phonon.", "The solution itself came to 1.45 W/(m K), as a mean over directions. That and the figures below may be far off, and count as no values. In our tests, crystals that were too anharmonic mostly came out at 0.4 to 0.9 times their measured conductivities, but CuI at 4 times. The force constants were fitted to the forces in 70 randomly displaced supercells, with Born charges found by perturbation theory with PBEsol+U, on the crystal as relaxed in that, with a U of 3.9 eV on Mn and 6.2 eV on W.", "By direction, the solution came to 1.51 W/(m K) in the plane of a and b, and 1.33 along c.", "The forces are those of the ferrimagnetic state that was calculated, at 0 K. Its spins then have less symmetry than the crystal, so the fit averages the force constants over their domains, and misses the harmonic forces by 0.5%. Heat that the spins carry is left out, and so is their scattering of phonons. That scattering would lower the lattice's part, above all where the spins are disordered. In our test at 300 K, MnF₂, MnO and MnTe, and NiO and Fe₂O₃ with a U, came out at 0.7 to 1.4 times their measured conductivities, but Cr₂O₃ at 3.4 times.", "The heat capacity is 3.25 MJ/(m³ K). In displacements as large as classical thermal motion's, the cubic forces are 24% of the harmonic ones. The strongest bonds set that figure, which says little of a loosely held atom. Over all the modes, most of which carry little heat, the phonons' widths are on average 13.5% of their frequencies. Four-phonon collisions make 21% of the scattering of those that carry the heat.", "Half of the heat is carried by phonons below 50 cm⁻¹, and nine tenths below 258, in a spectrum that reaches 802 and whose widest gap runs from 724 to 792. Half is carried by free paths of over 6.3 nm, in modes that hold 0.45% of the heat capacity. Half is carried by phonons that are faster than 2.6 km/s, and half by those that live longer than 1.7 ps. These medians follow whichever modes still carry the heat, so more scattering can raise them.", "By frequency, in steps of 50 cm⁻¹ from zero, the shares of the heat are 44, 32, 6, 4, 3, 2, 2 and 2%, with 5% above 400. By branch, counted from the lowest at each wavevector, the first 6 carry 19, 33, 18, 3, 3 and 4%, and the other 54 together 20%.", "These are the 8 modes with the largest shares of the heat on this mesh of 375 wavevectors, each with its number of equivalent wavevectors, its frequency, speed and lifetime, and their joint share: branch 2 at q = (1/5, 0, 0), ×6, 28 cm⁻¹, 3.1 km/s, 11 ps, 10.1%; branch 3 at q = (1/5, 0, 0), ×6, 50 cm⁻¹, 5.5 km/s, 2.5 ps, 7.0%; branch 3 at q = (0, 1/5, 1/5), ×6, 62 cm⁻¹, 5.3 km/s, 1.6 ps, 3.3%; branch 2 at q = (0, 0, 1/5), ×2, 19 cm⁻¹, 3.0 km/s, 16 ps, 3.2%; branch 1 at q = (0, 0, 1/5), ×2, 19 cm⁻¹, 3.0 km/s, 16 ps, 3.2%; branch 2 at q = (1/5, 0, 1/5), ×6, 32 cm⁻¹, 3.1 km/s, 4.3 ps, 3.0%; branch 1 at q = (1/5, 0, 1/5), ×6, 27 cm⁻¹, 2.6 km/s, 5.9 ps, 2.9%; branch 3 at q = (1/5, 0, 1/5), ×6, 60 cm⁻¹, 5.2 km/s, 1.2 ps, 2.5%. The modes nearest Γ also stand for the longer waves that the mesh misses, so their shares, and those of the lowest frequencies, depend on the mesh. The four-phonon rates are sampled at random, so the lifetime and share of a mode that is scattered mostly that way can be far off.", "It would be 12% higher without four-phonon scattering, the same with one isotope of each element, and the same by relaxation times, which treat every collision as resisting the flow. Tunnelling between modes gives 59% of it, or 0.86 W/(m K), which is left out of the shares of the heat above. Our own correction for the longest sound waves, which phono3py's mesh samples poorly, gives 7% of the conductivity. In grains of 100 nm, whose walls scatter every phonon, it is 1.38 W/(m K), or 95% as much. Of the heat in those grains, tunnelling aside, half is carried below 53 cm⁻¹ and nine tenths below 289, and the lowest three branches carry 67%. With the bulk crystal's tunnelling, the conductivity within such a grain is 1.44 W/(m K) along a, 1.44 along b and 1.26 along c. Tunnelling isn't calculated again for the mean values without four-phonon scattering, with one isotope of each element and in grains, but is held at 0.86 W/(m K).", "By the fitted force constants, the lowest optical mode at Γ is 77 cm⁻¹, with 55% of its kinetic energy on W (29% on W1 and 26% on W2), 35% on Mn and 10% on O; and the lowest mode of the waves that double the cell, at q = (0, 1/2, 1), is 53 cm⁻¹, with 57% of its kinetic energy on W (44% on W2 and 13% on W1) and 33% on Mn.", "At 600 K its phonons are strongly damped. Heat then also shifts their frequencies, which is left out, and can change the value by a third or more.", "A separate calculation of its harmonic spectrum, by frozen waves, found no imaginary mode at its own wavevectors.", "The remaining notes are on the crystal's structure and ground state.", "The magnetic order is undecided, since the lowest states are too close to rank with confidence.", "The gap depends on the order: in r²SCAN+U and on the same k-points, another state, with opposed spins and no net moment, has a gap that is 0.32 eV wider."]}, "run_times": {"this_property": ["Drawing of randomly displaced supercells: 2 s on 4 vCPUs (AMD EPYC).", "r²SCAN+U single point, 74 runs (spin-polarised): from 22 s (60 atoms, 2×2×2 k-mesh) to 2.7 min (60 atoms, 3×3×3 k-mesh) on 16 vCPUs, summing to 60 min.", "PBEsol+U single point (20 atoms, 36 k-points, spin-polarised): 20 s on 4 vCPUs (AMD EPYC).", "PBEsol+U single point (20 atoms, 168 k-points, spin-polarised): 21 s on 16 vCPUs (AMD EPYC).", "PBEsol+U relaxation (20 atoms, 36 k-points, spin-polarised, 5 steps): 13 s on 16 vCPUs (AMD EPYC).", "PBEsol+U single point with band energies, 3 runs (20 atoms, 168 k-points, spin-polarised): from 20 s (bands at 30 k-points) to 33 s (bands at 147 k-points) on 16 vCPUs (AMD EPYC), summing to 80 s.", "PBEsol+U DFPT permittivity and Born charges with their ground state (20 atoms, 54 k-points, 288-point k-mesh for the field's response in a reduced basis, spin-polarised): 4.9 min on 32 vCPUs (AMD EPYC).", "phono3py and FourPhonon, phonon Boltzmann transport with three-phonon scattering and randomly sampled four-phonon processes, after a fit of force constants to given forces (20 atoms, 375 three-phonon q-points): 4.4 min on 16 vCPUs (AMD EPYC).", "Together these used 20 vCPU-hours."]}}